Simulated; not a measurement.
{"formula": "Cs2RhU3O12", "space_group": "R-3m", "property": "effective masses", "method": {"name": "r²SCAN without spin–orbit coupling or phonons, as the bare bands' conductivity masses, averaged over each edge's carriers at 300 K", "program": "The DFT code and BoltzTraP2 26.3.1"}, "notes": ["A carrier's mass is the harmonic mean over directions.", "The distance to the next band is the least at one k-point, among the states within 0.1 eV of the edge.", "The masses are averaged over magnetic domains.", "The moments are held in their order, which a real crystal may have lost at 300 K. Another order, even of nearly the same energy, can halve or double a heavy mass.", "In reality an actinide's 5f bands are much changed by spin–orbit coupling and by correlation, which are left out, so the figures for any edge that is made of them are only a rough guide.", "The remaining notes are on the crystal's structure and ground state.", "The magnetic orders were compared without spin–orbit coupling, which is strong on Rh, and can change which is lowest.", "r²SCAN can choose the wrong magnetic order, or give one to a crystal that really has none."], "caution": "Some of these results are doubtful; see the notes after them.", "structure": {"cell": {"a": 7.881, "c": 17.955}, "sites": [["Cs", "6c", 0, 0, 0.3717], ["Rh", "3a", 0, 0, 0], ["U", "9d", 0.5, 0, 0.5], ["O", "18h", 0.1192, 0.8808, 0.9386], ["O", "18h", 0.127, 0.873, 0.1949]], "relaxed_in": "r²SCAN", "starting_structure": "a calculated one from the Alexandria database"}, "values": {"electron_mass_mₑ": 16, "electron_masses_by_direction_mₑ": {"in the ab plane": 20, "along c": 11}, "electron_density_of_states_mass_mₑ": 8.3, "effective_density_of_conduction_states_at_300_K_per_cm3": 6e+20, "distance_to_the_next_conduction_band_of_its_spin_eV": 1.04, "hole_mass_mₑ": 3.7, "hole_masses_by_direction_mₑ": {"in the ab plane": 2.8, "along c": 10}, "hole_density_of_states_mass_mₑ": 4.9, "effective_density_of_valence_states_at_300_K_per_cm3": 2.7e+20, "distance_to_the_next_valence_band_of_its_spin_eV": 0.0}, "ground_state": {"method": "r²SCAN", "program": "dft", "energy_above_hull_meV_per_atom": 34, "magnetic_order": "antiferromagnetic"}, "notes_on_the_results": {"notes": ["HSE06 puts a band edge in another valley, so the masses may differ from these.", "The gap of these bands, 0.28 eV, is well under HSE06's, 1.59, but HSE06 can overstate the gaps of such compounds, so either may be the nearer.", "The real crystal may be a metal, without these band edges.", "The magnetic cell is twice as large as the crystal's primitive cell. That folds the bands, so the next band can be the same one, brought from another wavevector.", "The remaining notes are on the crystal's structure and ground state.", "A distortion to a lower symmetry shifts atoms by up to 0.04 Å, which is averaged out in the structure that is given.", "The ground state's band edges weren't searched for again with spin–orbit coupling, so its gap with that may be too wide.", "Without a U, the gap in r²SCAN of a compound with moments on an open d shell can be several times too narrow."], "on_the_method": {"known_error": "We have no test on magnets or on bands as narrow as its electrons' and holes', whose masses depend strongly on the functional, and whose real carriers often hop as small polarons."}}, "run_times": {"this_property": ["r²SCAN single point with band energies, 5 runs (36 atoms, 75 k-points, spin-polarised): from 74 s (bands at 56 k-points) to 4.0 min (bands at 320 k-points) on 16 vCPUs, summing to 11 min.", "BoltzTraP2, band interpolation and Boltzmann transport (36 atoms, 10 bands, 592 irreducible k-points): 5 s on 4 vCPUs (AMD EPYC).", "Together these used 3.0 vCPU-hours."]}}